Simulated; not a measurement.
{"formula": "CuIr2S4", "space_group": "Fd-3m", "property": "pair of antisites", "of": {"defect": "Cu and Ir on each other's sites", "charge": 0}, "method": {"name": "r²SCAN supercell, relaxed in a fixed cell", "program": "dft", "known_error": "It wasn't checked against measurement; in our tests larger cells changed it by up to 0.52 eV, and may change it by more where the two atoms aren't neighbours or leave their sites."}, "notes": ["Two nearby atoms of unlike elements, from among Cu and Ir, were exchanged in a supercell of 56 atoms that repeats every 9.9 Å, and all atoms were relaxed in the fixed cell.", "The values leave out spin–orbit coupling."], "values": {"energy_to_exchange_two_nearby_atoms_eV": 1.93}, "structure": {"origin_choice": 2, "cell": {"a": 9.856}, "sites": [["Cu", "8a", 0.125, 0.125, 0.125], ["Ir", "16d", 0.5, 0.5, 0.5], ["S", "32e", 0.2599, 0.2599, 0.2599]], "relaxed_in": "r²SCAN", "starting_structure": "a measured one from the Crystallography Open Database"}, "ground_state": {"method": "r²SCAN", "program": "dft", "energy_above_hull_meV_per_atom": 0, "magnetic_order": "none"}, "notes_on_the_results": {"notes": ["The pair is Cu–Ir (4.09 Å), whose exchange takes 1.93 eV.", "The mean distance to the atoms that were nearest to each site goes from 2.30 to 2.28 Å with Ir on Cu's site (4 S) and from 2.37 to 2.42 Å with Cu on Ir's site (6 S, which end at 2.35 to 2.64 Å).", "A learned potential (PET-OMat) gave DFT its first guess, and found no other low minimum by pushing the atoms around this pair, leaving aside any in which it goes back."]}, "run_times": {"this_property": ["The learned potential PET-OMat, relaxations of a supercell with an antisite pair (56 atoms, 1 defect position): 30 s on 16 vCPUs (AMD EPYC).", "r²SCAN relaxation in a fixed cell, 2 runs (56 atoms, 3×3×3 k-mesh): 44 s (4 steps) and 53 s (7 steps) on 16 vCPUs (AMD EPYC).", "r²SCAN single point, 3 runs (56 atoms): from 72 s (3×3×3 k-mesh, spin-polarised) to 2.5 min (256 k-points) on 16 vCPUs (AMD EPYC), summing to 5.0 min.", "r²SCAN single point, 2 runs (14 atoms): 7 s (108 k-points) and 18 s (1,024 k-points) on 4 vCPUs (AMD EPYC).", "Together these used 1.9 vCPU-hours.", "Its runs, timed or not, include those on the perfect crystal."]}}